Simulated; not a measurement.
{"formula": "PbS", "space_group": "Fm-3m", "property": "a dopant's or impurity's charge states, levels and formation energy", "of": {"defect": "interstitial H"}, "series": ["Guests between the atoms in PbS (Fm-3m)", "H between the atoms in different crystals"], "results": {"r²SCAN+rVV10": {"method": {"name": "r²SCAN+rVV10 supercell at one k-point, searched from several starting structures in PBEsol, corrected for its size, and set against HSE06's band edges, with the energies of the states that are stable or nearly so from a larger supercell of 128 atoms at four k-points", "program": "VASP 6.6.1 for the supercells and the alignment of the band edges, and our DFT code for the host's permittivities, gap in HSE06 and competing phases, with our own scripts for the search, the relaxations and the size correction", "known_error": "As it's run here, 10 levels of interstitial hydrogen were 0.07 eV from measured ones on average, or 25% of their mean depth, and mostly too deep. For impurities of all sorts it missed our pass mark in Ge, since it lacked over a fifth of the levels and it often mistook the change from one guest to another: 29 levels were 24% of the gap off on average, and mostly too high. The tests of the method as it's run here weren't blind: the calculation, and our rules for which values count, were refined after results on those cases had been seen, though nothing was fitted to them. With earlier builds and no larger supercell, a blind test passed our mark on hydrogen in eight semiconductors, whose depths were 0.07 eV from measured ones on average (17% of the mean depth). Formation energies were checked only for 8 interstitial 3d metals in Si, and were 0.43 eV (16%) from measured ones on average, and mostly too low.", "formation_energies": "They are VASP's, all raised by 0.02 eV, which is our DFT code's difference from it on single points at a charge of +1, each with its own elements. That is because VASP's PAW files here are lighter."}, "values": {"host_band_gap_in_HSE06_eV": 0.8, "stable_charges": [1, -1], "transition_levels": [{"charges": "+1/-1", "above_valence_band_eV": 0.67, "below_conduction_band_eV": 0.13}], "formation_energy_with_fermi_level_at_valence_band_top_eV": {"+1": 1.19, "-1": 2.54}, "formation_energy_with_fermi_level_in_mid_gap_eV": 1.6, "growth_for_these_energies": {"favours_the_defect": "most", "chemical_potentials_from_elements_at_0_K_eV": {"H": -0.71}, "in_equilibrium_with": ["H₂ gas at 1000 K and 1 bar"]}}, "bader_charges": {"method": "Bader's partition of r²SCAN+rVV10's density in our DFT code, on VASP's structures and spins, in units of e. They are usually much smaller than formal charges.", "by_the_cell's_charge": {"+1": {"guest": -0.04, "nearest_neighbours": [{"element": "S", "count": 1, "mean_charge": -0.58, "in_the_perfect_crystal": -1.06}]}, "−1": {"guest": -0.46, "nearest_neighbours": [{"element": "Pb", "count": 4, "mean_charge": 1.05, "in_the_perfect_crystal": 1.06}]}}}, "second_code": {"method": "Our DFT code repeated the stable states in r²SCAN+rVV10 as single points on VASP's structures and spins, with its own PAW files and its own energies of the elements. It then searched each for a lower electronic state, with the spin free and the atoms held. The structures, the band edges, any change in a larger supercell and any hydrogen-like estimate are taken from the first calculation, so those aren't checked.", "levels_above_valence_band": {"(+1/−1)": {"VASP_eV": 0.67, "dft_eV": 0.66, "difference_as_percent_of_the_gap": -1.6}}, "formation_energy_from_the_elements_in_mid_gap": {"VASP_eV": 0.87, "dft_eV": 0.89, "difference_as_percent": 2.2}, "search_by_charge": {"+1": "It found no state more than 0.05 eV lower.", "−1": "It found no state more than 0.05 eV lower."}}}, "HSE06": {"method": {"name": "HSE06 supercell at one k-point, with the atoms relaxed from where r²SCAN+rVV10 left them after a search in PBEsol, and corrected for its size, with r²SCAN+rVV10's changes of energy in a larger supercell of 128 atoms at four k-points", "program": "Our DFT code, after the semilocal runs in VASP 6.6.1, with our own scripts for the search, the relaxations and the size correction", "known_error": "As it's run here, 10 levels of interstitial hydrogen were 0.06 eV from measured ones on average, or 23% of their mean depth. For impurities of all sorts it missed our pass mark in Ge, since it lacked over a fifth of the levels and it often mistook the change from one guest to another: 30 levels were 24% of the gap off on average, and mostly too high. The tests of the method as it's run here weren't blind: the calculation, and our rules for which values count, were refined after results on those cases had been seen, though nothing was fitted to them. With an earlier build of VASP, no larger supercell and the atoms held, a blind test passed our mark on hydrogen in eight semiconductors, whose depths were 0.09 eV from measured ones on average (20% of the mean depth)."}, "values": {"host_band_gap_eV": 0.8, "stable_charges": [1, -1], "further_charges_may_be_stable": true, "transition_levels": [{"charges": "+1/-1", "above_valence_band_eV": 0.73, "below_conduction_band_eV": 0.08}]}}, "DD-RSH-CAM": {"method": {"name": "DD-RSH-CAM supercell at one k-point, with the atoms relaxed from where r²SCAN+rVV10 left them after a search in PBEsol, and corrected for its size, with r²SCAN+rVV10's changes of energy in a larger supercell of 128 atoms at four k-points", "program": "Our DFT code, after the semilocal runs in VASP 6.6.1, with our own scripts for the search, the relaxations and the size correction", "known_error": "As it's run here, 10 levels of interstitial hydrogen were 0.18 eV from measured ones on average, or 67% of their mean depth, and mostly too deep. We count that as a miss. For impurities of all sorts it missed our pass mark in Ge, since it lacked over a fifth of the levels and it often mistook the change from one guest to another: 30 levels were 23% of the gap off on average, and mostly too high. The tests of the method as it's run here weren't blind: the calculation, and our rules for which values count, were refined after results on those cases had been seen, though nothing was fitted to them. With an earlier build of VASP, no larger supercell and the atoms held, a blind test passed our mark on hydrogen in eight semiconductors, whose depths were 0.13 eV from measured ones on average (29% of the mean depth)."}, "values": {"host_band_gap_eV": 0.59, "stable_charges": [1, 0], "transition_levels": [{"charges": "+1/0", "rests_on": "a hydrogen-like model with r²SCAN's band mass", "above_valence_band_eV": 0.59, "below_conduction_band_eV": 0.0, "kind": "shallow donor"}]}}}, "agreement": "The functionals r²SCAN+rVV10, HSE06 and DD-RSH-CAM agree that this defect can turn positive (a donor level), but not on whether it can also turn negative (an acceptor level): in r²SCAN+rVV10 and HSE06 it is stable at a charge of +1 and −1; in DD-RSH-CAM at +1 and 0. A level counts here however deep it is, and needn't dope the crystal. Further charges may be stable in HSE06. The one level that can be compared is (+1/−1): r²SCAN+rVV10 and HSE06 put it 84% and 91% of the way up their gaps, and differ by 7% of the gap. These results aren't independent: the hybrids start from r²SCAN+rVV10's structures and spins, or from each other's, and try no other charge, and r²SCAN+rVV10 takes HSE06's band edges.", "formation_energy_from_the_elements_in_mid_gap": {"about": "The guest comes from its element at 0 K, and any atom that it replaces returns to its own, so no compound limits their chemical potentials. The Fermi level is in the middle of HSE06's gap, and each method has its own lowest charge there. The elements have r²SCAN's structures and magnetic orders in each method, but for weak moments and moves worth under 0.05 eV, and any change that r²SCAN found in a larger supercell is added in each. Unless it's noted otherwise, the r²SCAN and rev-vdW-DF2 values are VASP's, shifted by our DFT code's difference from it on single points in r²SCAN. The HSE06 value comes from the same code and supercells as its levels, with no dispersion forces. The rev-vdW-DF2 value comes from single points in VASP on r²SCAN's structures and spins, at each charge within 0.5 eV of the lowest in r²SCAN. HSE06's and rev-vdW-DF2's formation energies haven't been checked against measurements.", "r²SCAN+rVV10": {"program": "VASP, shifted towards our DFT code", "charge": 1, "energy_eV": 0.89}, "HSE06": {"program": "our DFT code", "charge": 1, "energy_eV": 0.86, "by_charge_with_fermi_level_at_valence_band_top_eV": {"+1": 0.45, "−1": 1.91}}, "rev-vdW-DF2": {"program": "VASP, shifted towards our DFT code", "charge": 1, "energy_eV": 0.97}, "agreement": {"on_the_sign": "they agree", "spread_eV": 0.11, "spread_as_percent_of_the_mean_size": 12}}, "explaining_quantities": {"about": "These are for the first supercell, and the charges that came out stable, except those whose energy is only an estimate. Each functional relaxes from the last one's structure, and stops once it's predicted to gain under 8 meV more (16 in r²SCAN, after its first step), so distances may be a few hundredths of an Å off its own minimum, or still the last one's. One k-point can split bonds that should be equal, by as much as 6% for a soft centre in a narrow gap, and so a splitting of that size doesn't show a real distortion. A guest's move off its site may be false too. Orbitals are Kohn–Sham ones at the supercell's one k-point, which misses the band edges, and count from that functional's own valence-band top with no correction for the cell's charge, so they aren't transition levels. The nearest atoms needn't all be bonded.", "host_band_edges_on_r²SCAN+rVV10's_structure_with_the_mean_potentials_aligned": {"r²SCAN+rVV10": {"valence_band_top_eV": 0.0, "conduction_band_bottom_eV": 0.6}, "HSE06": {"valence_band_top_eV": -0.15, "conduction_band_bottom_eV": 0.66}}, "host_static_permittivity_in_r²SCAN_principal_values": [217.1, 217.1, 217.1], "r²SCAN+rVV10": {"moments_and_shares": "within VASP's atomic spheres", "by_charge": {"+1": {"nearest_atoms_Å": {"S": [1.37], "Pb": [2.62, 2.63, 2.79]}, "largest_move_of_a_host_atom_Å": 0.25, "the_cell's_moment_μB": 0, "highest_filled_orbital": {"eV": -0.36, "percent_on_the_guest": 0}, "lowest_empty_orbital": {"eV": 0.86, "percent_on_the_guest": 1}}, "-1": {"nearest_atoms_Å": {"Pb": [2.21, 2.26, 2.48, 2.48]}, "largest_move_of_a_host_atom_Å": 0.31, "the_cell's_moment_μB": 0, "highest_filled_orbital": {"eV": -0.34, "percent_on_the_guest": 0}, "lowest_empty_orbital": {"eV": 0.93, "percent_on_the_guest": 0}}}}, "HSE06": {"moments_and_shares": "Hirshfeld's and Voronoi's, in our DFT code", "by_charge": {"+1": {"nearest_atoms_Å": {"S": [1.36], "Pb": [2.62, 2.64, 2.78]}, "largest_move_of_a_host_atom_Å": 0.26, "the_cell's_moment_μB": 0, "highest_filled_orbital": {"eV": -0.42, "percent_on_the_guest": 0}, "lowest_empty_orbital": {"eV": 1.09, "percent_on_the_guest": 3}}, "-1": {"nearest_atoms_Å": {"Pb": [2.25, 2.27, 2.49, 2.5], "S": [2.77, 2.78]}, "largest_move_of_a_host_atom_Å": 0.27, "the_cell's_moment_μB": 0, "highest_filled_orbital": {"eV": -0.39, "percent_on_the_guest": 0}, "lowest_empty_orbital": {"eV": 1.17, "percent_on_the_guest": 0}}}}, "DD-RSH-CAM": {"moments_and_shares": "Hirshfeld's and Voronoi's, in our DFT code", "by_charge": {"+1": {"nearest_atoms_Å": {"S": [1.36], "Pb": [2.61, 2.63, 2.78]}, "largest_move_of_a_host_atom_Å": 0.25, "the_cell's_moment_μB": 0, "highest_filled_orbital": {"eV": -0.45, "percent_on_the_guest": 0}, "lowest_empty_orbital": {"eV": 0.89, "percent_on_the_guest": 3}}}}}, "structure": {"host": {"relaxed_in": "r²SCAN+rVV10", "relaxed_by": "our DFT code", "cell": {"a": 5.942}, "sites": [["Pb", "4a", 0, 0, 0], ["S", "4b", 0.5, 0.5, 0.5]], "starting_structure": "a measured one from the Crystallography Open Database"}, "defect_in_r²SCAN+rVV10": {"supercell_vectors_Å": [[8.913, 0.0, -8.913], [0.0, 8.913, -8.913], [8.913, 8.913, 0.0]], "the_16_nearest_atoms_from_the_guest_by_charge_Å": {"+1": [["S", -0.85, 0.61, 0.88], ["Pb", -0.94, 0.76, -2.32], ["Pb", 2.33, 0.76, 0.96], ["Pb", -0.91, -2.46, 0.94], ["S", 2.07, 0.7, -2.05], ["S", -0.87, -2.23, -2.08], ["S", 2.1, -2.23, 0.9], ["Pb", 2.09, -2.25, -2.06], ["Pb", -0.83, 3.76, 0.85], ["Pb", -3.96, 0.67, 0.85], ["Pb", -0.83, 0.68, 3.99], ["S", -0.87, 3.68, -2.1], ["S", 2.13, 3.68, 0.9], ["S", -3.85, 0.7, -2.1], ["S", 2.12, 0.7, 3.87], ["S", -3.83, -2.27, 0.87]], "-1": [["Pb", -1.31, -1.19, -1.32], ["Pb", 1.35, -1.19, 1.35], ["Pb", -1.39, 1.5, 1.41], ["Pb", 1.41, 1.5, -1.39], ["S", 1.67, -1.53, -1.66], ["S", -1.66, -1.53, 1.66], ["S", -1.6, 1.78, -1.6], ["S", 1.62, 1.78, 1.62], ["S", -1.45, -4.28, -1.46], ["S", 1.47, -4.28, 1.47], ["S", -4.4, -1.35, -1.47], ["S", -1.47, -1.35, -4.4], ["S", 4.41, -1.35, 1.48], ["S", 1.48, -1.35, 4.41], ["Pb", 1.5, -4.36, -1.48], ["Pb", -1.48, -4.36, 1.5]]}}}, "notes": {"on all the methods": ["Charges from +1 to −1 were calculated, in a supercell of 54 atoms whose images lie 12.6 Å apart. There, at one mean-value k-point, away from Γ, VASP relaxed 54 defect structures with PBEsol, and then, with r²SCAN+rVV10, the best at each charge that the defect held. A relaxation stops, often at its first step in the second functional, once it is predicted to gain under 4 meV more in the first or 8 meV in the second (16 after its first step), and that gain is counted. One that runs out of steps may have up to 50 meV left. The size correction (after Kumagai and Oba) uses a static permittivity of over 200. Of the structures in PBEsol, 40 began from random places, at charges of +1 and −1, and eleven of these came to no usable end. An earlier best structure at each such charge was also relaxed further in PBEsol, towards a tolerance of 0.2 meV. Where PBEsol left other forms near the best there, the lowest few were relaxed in r²SCAN+rVV10 too. Last, two in PBEsol began from the best structure of a nearby charge. That stage found no clearly lower state that is counted. Since the first supercell's size can decide between close structures, three more of them, at a charge of +1, were relaxed in r²SCAN+rVV10 in a larger one too. No clearly lower state came of that.", "Only the nearest neighbours are listed, so longer bonds may be left out.", "Every value leaves out spin–orbit coupling, which in r²SCAN+rVV10 narrows the host's gap by 0.48 eV (82%).", "The host was relaxed with its symmetry kept. On a coarser k-mesh that both codes took, VASP's gap with the supercell's PAW files differs from our DFT code's in HSE06 by +0.011 eV (+1.4%), and in DD-RSH-CAM by +0.051 eV (+8.7%). The conduction-band bottom is set by our DFT code's gap, so depths below it from VASP's cells would change by as much against VASP's own.", "DD-RSH-CAM's share of exact exchange comes from the electronic permittivity in r²SCAN, and wasn't made self-consistent. Fitted to the screening in the random-phase approximation on r²SCAN's bands, its inverse range is 1.22 Å⁻¹.", "Spin–orbit coupling closes the host's gap in r²SCAN, or nearly does, and may invert its bands, so that gap's change may understate how far the edges move.", "The search can still miss a lower structure. In 91 settled defects of a random sample, twelve further random starting structures at each charge that they held lowered the least energy at some Fermi level by over 0.1 eV in 11, in r²SCAN's first supercell. The median of those falls was 0.4 eV (17% of the gap), and the largest 1.9 eV. Counting unstable charges too, 27 of 424 states fell by over 0.1 eV. This record's search had one more round than was tested there, and how often that still misses a structure wasn't measured.", "To scale any error here, 0.1 eV is 12% of this crystal's gap in HSE06. The tests and other runs of ours that the methods' notes cite mostly used earlier builds of the programs."], "on r²SCAN+rVV10": ["Aligned by the mean electrostatic potential, HSE06's valence-band top lies 0.15 eV below r²SCAN+rVV10's, and its conduction-band bottom 0.06 eV above r²SCAN+rVV10's, whose gap is 0.60 eV with the supercell's settings. Unless it is said below, a deep level stays put while those edges move, so its depth changes by that edge's shift.", "With r²SCAN+rVV10, VASP also relaxed the states that are stable or nearly so in a larger supercell, of 128 atoms whose images lie 16.8 Å apart, and corrected them likewise. That changed their energies by +0.03 eV at +1 and +0.07 eV at −1. In that cell they and the perfect crystal were last relaxed with four k-points in place of one, which by itself changed their energies by up to 0.02 eV. The results include those changes, while the structures are the first cell's. Any other charge takes the change of the nearest one that was repeated. Counting from the valence-band top, the first cell alone gave (+1/−1) at 0.65 eV.", "The level (+1/−1) takes more than one electron at once (negative U), and there the charge 0 lies 0.13 eV higher by a hydrogen-like estimate.", "At a charge of +1, it has 1 S at 1.37 Å. At a charge of −1, it has 4 Pb at 2.21 to 2.48 Å.", "H₂ is taken as no richer than at 1000 K and 1 bar, and all else is at 0 K. ", "The chemical potentials rest on energies at 0 K in r²SCAN+rVV10, by our DFT code, of the elements, the host and any competing phases, each relaxed within its symmetry and searched for lower magnetic states in small cells. Those phases were picked from lists of known and predicted crystals by earlier calculations and learned potentials' estimates, so one may have been missed. Unmeasured cells that seem to be only the host with a little of the guest weren't counted."], "on HSE06": ["Our DFT code then relaxed the perfect cell and two of the defect's structures in HSE06, on the same lattice but without dispersion forces. The perfect cell's atoms hardly moved. The valence-band top is the perfect cell's highest level, moved by HSE06's step from its k-point to the true top, and the gap of 0.8 eV is HSE06's by our DFT code.", "At each structure's end our DFT code searched for a lower electronic state, with the net spin free. The atoms were held in that search, so it can miss a state that is lower only once they have moved. For the states that count it found none more than 0.03 eV lower.", "With r²SCAN+rVV10, VASP also relaxed the states that are stable or nearly so in a larger supercell, of 128 atoms whose images lie 16.8 Å apart, and corrected them likewise. That changed their energies by +0.03 eV at +1 and +0.07 eV at −1. In that cell they and the perfect crystal were last relaxed with four k-points in place of one, which by itself changed their energies by up to 0.02 eV. HSE06 wasn't run in that cell, and its energies at those charges are given the same changes. Any other charge takes the change of the nearest one that was repeated.", "As the Fermi level rises through the gap, the defect's charge goes from +1 to −1. (+1/−1) lies 0.73 eV above the valence-band top and 0.08 eV below the conduction-band bottom. It takes more than one electron at once, but there the charge 0 lies 0.08 eV higher by a hydrogen-like estimate, so near that a negative U isn't shown.", "Counting from the valence-band top, the study from r²SCAN+rVV10's energies, in the same gap, has (+1/−1) at 0.67 eV.", "At a charge of +1, it has 1 S at 1.36 Å. At a charge of −1, it has 4 Pb at 2.25 to 2.50 Å.", "The defect's own relaxation in HSE06 gained 0.01 eV at +1 and 0.02 eV at −1.", "From H₂ gas at 1000 K and 1 bar, whatever else that would form, H⁺ costs 1.16 eV with the Fermi level at the valence-band top.", "The level (+1/−1) lies so near the conduction-band bottom that the charge −1 may not be stable."], "on DD-RSH-CAM": ["Our DFT code then relaxed the perfect cell and two of the defect's structures in DD-RSH-CAM, on the same lattice but without dispersion forces. The perfect cell's atoms hardly moved. The valence-band top is the perfect cell's highest level, moved by DD-RSH-CAM's step from its k-point to the true top, and the gap of 0.6 eV is DD-RSH-CAM's by our DFT code. DD-RSH-CAM's share of exact exchange falls from 100% at short range to 7% at long range, which is the inverse of the crystal's electronic permittivity, and is half way between at 0.4 Å.", "At each structure's end our DFT code searched for a lower electronic state, with the net spin free. The atoms were held in that search, so it can miss a state that is lower only once they have moved. For the states that count it found none more than 0.03 eV lower.", "With r²SCAN+rVV10, VASP also relaxed the states that are stable or nearly so in a larger supercell, of 128 atoms whose images lie 16.8 Å apart, and corrected them likewise. That changed their energies by +0.03 eV at +1 and +0.07 eV at −1. In that cell they and the perfect crystal were last relaxed with four k-points in place of one, which by itself changed their energies by up to 0.02 eV. DD-RSH-CAM wasn't run in that cell, and its energies at those charges are given the same changes. Any other charge takes the change of the nearest one that was repeated.", "As the Fermi level rises through the gap, the defect's charge goes from +1 to 0. (+1/0) is shallow: no deeper state of its electron was found, and a hydrogen-like model with a calculated band mass of 0.19 free-electron masses binds it by under 0.01 eV. No negative state was found to be stable in the gap (though the crossing (+1/−1) lies only 0.01 eV inside the conduction band).", "Counting from the valence-band top, the study from r²SCAN+rVV10's energies, in HSE06's gap of 0.8 eV, has (+1/−1) at 0.67 eV. That puts (+1/−1) 0.13 eV below HSE06's conduction-band bottom.", "At a charge of +1, it has 1 S at 1.36 Å.", "At a charge of −1 it can rearrange, but the best such structure that was found misses being stable by 0.01 eV where it comes nearest: it has 4 Pb at 2.25 to 2.51 Å.", "The defect's own relaxation in DD-RSH-CAM gained 0.01 eV at +1 and 0.02 eV at −1.", "From H₂ gas at 1000 K and 1 bar, whatever else that would form, H⁺ costs 1.29 eV with the Fermi level at the valence-band top.", "A shallow level's depth isn't the hybrid's own, since the model takes the mass and permittivity that the study in r²SCAN used."]}, "run_times": ["HSE06 single point, with a search for lower states, in our DFT code (54 atoms): 412 s on 8 vCPUs (Intel Xeon).", "HSE06 relaxation, with a search for lower states, in our DFT code, 3 runs (54 to 55 atoms): 579 to 724 s each on 8 vCPUs (AMD EPYC, Intel Xeon).", "HSE06 band edges of the host in our DFT code (2 atoms): 18 s on 16 vCPUs (Intel Xeon).", "DD-RSH-CAM single point, with a search for lower states, in our DFT code (54 atoms): 1,381 s on 8 vCPUs (Intel Xeon).", "DD-RSH-CAM relaxation, with a search for lower states, in our DFT code, 3 runs (54 to 55 atoms): 484 to 638 s each on 8 vCPUs (AMD EPYC, Intel Xeon).", "DD-RSH-CAM band edges of the host in our DFT code (2 atoms): 25 s on 16 vCPUs (Intel Xeon).", "HSE06 single point of a reference in our DFT code (2 atoms): 5 s on 8 vCPUs (AMD EPYC).", "DD-RSH-CAM single point of a reference in our DFT code (2 atoms): 14 s on 8 vCPUs (AMD EPYC).", "r²SCAN+rVV10 single point, with a search for lower states, in our DFT code, 3 runs (54 to 55 atoms): 55 to 76 s each on 8 vCPUs (AMD EPYC).", "r²SCAN+rVV10 single point of a reference in our DFT code (2 atoms): 4 s on 8 vCPUs (AMD EPYC)."]}